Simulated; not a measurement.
{"formula": "La2AgC2", "space_group": "C2/c", "property": "orbital make-up of the electronic states", "method": {"name": "r²SCAN, with Löwdin's projections of the states", "program": "our DFT code", "known_error": "In our tests on 61 crystals, our DFT code and VASP agreed within 0.05 eV on a centre and 1 point on a share nine times in ten, but another choice of orbitals often changes a share by 10 to 60% of itself, and typically moves a centre by 0.1 eV, or by 0.3 for an early metal's d and 0.7 for a metal's p."}, "notes": ["Our DFT code projects the states on free atoms' orbitals, made orthogonal by Löwdin's method, and our own script averages over energy, so counts and shares are approximate.", "A shell's centre is the mean energy of the middle 80% of its filled states, over all its element's atoms, and its marks are the means around their 10% and 90% points. Its count includes its share of the bonds, so a formally empty shell has one too.", "Energies are from the Fermi level, and states are counted down to −12 eV, or −17 for La 5d and C 2p. A shell may have gaps between its marks, so its centre is a mean and needn't be a level. Weight in a distant band can pull a mark far out, and the centre too.", "Densities of states are of both spins, and are converged to about 5%, except beside narrow peaks and in dips. Those at the Fermi level are averaged over about 0.1 eV, so beside a steep edge they take in its tail.", "The rest of the states lies in shells that aren't named, such as most elements' outer s, or in no orbital, as between the atoms. Most metals' empty p shells aren't projected on, so their neighbours' counts and shares take in part of that weight.", "The d shell of La is wide enough to take in part of the neighbours' states, so its weight in the filled states and at the Fermi level can be too high.", "The f shell of La is empty in the free atom, so its count is mixed in from other states, and its weight in the filled states and at the Fermi level depends much on the projection."], "structure": {"cell": {"a": 15.128, "b": 4.261, "c": 7.088, "beta": 103.71}, "sites": [["La", "8f", 0.1493, 0.1708, 0.1321], ["Ag", "4e", 0, 0.6201, 0.25], ["C", "8f", 0.2263, 0.3692, 0.5245]], "relaxed_in": "r²SCAN", "starting_structure": "a calculated one from the Alexandria database"}, "values": {"filled_shells": {"La 5d": {"electrons_per_atom": 2.0, "centre_eV": -2.51, "lower_mark_eV": -6.6, "upper_mark_eV": -0.3}, "La 4f": {"electrons_per_atom": 0.2, "centre_eV": -2.33, "lower_mark_eV": -5.7, "upper_mark_eV": -0.2}, "Ag 4d": {"electrons_per_atom": 9.8, "centre_eV": -4.91, "lower_mark_eV": -5.1, "upper_mark_eV": -4.6}, "C 2p": {"electrons_per_atom": 3.0, "centre_eV": -4.15, "lower_mark_eV": -9.2, "upper_mark_eV": -1.4}}, "states_at_the_fermi_level_per_eV_per_atom": 0.55, "mean_states_per_eV_per_atom_in_ranges_from_the_fermi_level": {"−1.5 to 0 eV": 0.39, "−0.3 to 0 eV": 0.57, "0 to 0.3 eV": 0.53, "0 to 1.5 eV": 0.63}, "shares_at_the_fermi_level_percent": {"La 5d": 57, "C 2p": 19, "La 4f": 7, "Ag 4d": 1, "the rest": 16}, "states_at_the_fermi_level_per_eV_per_atom_of_its_element": {"La 5d": 0.78, "La 4f": 0.097, "Ag 4d": 0.028, "C 2p": 0.26}}, "ground_state": {"method": "r²SCAN", "program": "our DFT code", "energy_above_hull_meV_per_atom": 6, "magnetic_order": "none"}, "notes_on_the_results": {"notes": ["Within 1.5 eV of the Fermi level the density of states, per eV and atom and averaged over about 0.1 eV, is highest (1.07) at +1.40 eV. Within 1.5 eV of the Fermi level it is lowest (0.14) at −1.30 eV."]}, "run_times": {"this_property": ["Our DFT code, r²SCAN single point with density of states (10 atoms, 405 k-points, 2,560-point k-mesh for the density of states): 72 s on 16 vCPUs (AMD EPYC)."]}}